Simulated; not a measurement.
{"formula": "C8H6F3IO6S", "space_group": "P-1", "property": "Bader charges", "method": {"name": "r²SCAN+rVV10, with Bader's analysis of the density", "program": "our DFT code", "known_error": "In our tests on over 100 crystals, our DFT code's and VASP's mean charges of an element differed by 0.01 e in the median, and by about 0.3 e at most, in perchlorates, where our DFT code's match a calculation with all the electrons."}, "notes": ["Sites are numbered by element in the order of the structure's list, and are given only where an element's atoms differ by 0.05 e or more.", "A Bader charge is not an oxidation state: in a salt it's usually smaller, and in an alloy it also counts how the atoms share the space.", "Our own script averages the atoms' charges, and gives any maximum of the density on a bond between two like atoms of a non-metal or metalloid to those atoms.", "The values leave out spin–orbit coupling.", "The remaining notes are on the crystal's structure and ground state.", "In a crystal of molecules, the gap in r²SCAN+rVV10 was typically 35 to 45% narrower than by G₀W₀ in our tests."], "structure": {"cell": {"a": 5.174, "b": 9.711, "c": 11.957, "alpha": 99.66, "beta": 93.81, "gamma": 89.61}, "sites": [["C", "2i", 0.0011, 0.3569, 0.2354], ["C", "2i", 0.0718, 0.7343, 0.8643], ["C", "2i", 0.1266, 0.6431, 0.6655], ["C", "2i", 0.2746, 0.8275, 0.8667], ["C", "2i", 0.3249, 0.7383, 0.6694], ["C", "2i", 0.3847, 0.3656, 0.8703], ["C", "2i", 0.4024, 0.8303, 0.768], ["C", "2i", 0.3826, 0.0753, 0.2376], ["H", "2i", 0.0289, 0.2675, 0.0595], ["H", "2i", 0.0719, 0.5711, 0.5885], ["H", "2i", 0.1571, 0.4309, 0.2363], ["H", "2i", 0.1474, 0.9372, 0.1543], ["H", "2i", 0.3349, 0.899, 0.9434], ["H", "2i", 0.2119, 0.6435, 0.3768], ["O", "2i", 0.0298, 0.6886, 0.2667], ["O", "2i", 0.1114, 0.1423, 0.8546], ["O", "2i", 0.2783, 0.0774, 0.3293], ["O", "2i", 0.3261, 0.604, 0.4327], ["O", "2i", 0.3051, 0.9944, 0.1445], ["O", "2i", 0.3552, 0.1684, 0.691], ["S", "2i", 0.1838, 0.2327, 0.7754], ["I", "2i", 0.4787, 0.2397, 0.4748], ["F", "2i", 0.2436, 0.432, 0.9526], ["F", "2i", 0.4145, 0.6943, 0.0817], ["F", "2i", 0.4729, 0.4597, 0.8125]], "relaxed_in": "r²SCAN+rVV10", "starting_structure": "a measured one from the Crystallography Open Database"}, "values": {"mean_charges_e": {"C": 0.4, "H": 0.29, "O": -1.29, "S": 3.49, "I": 1.29, "F": -0.67}, "charges_of_unlike_sites_e": {"C1": -0.02, "C2": 0.0, "C3": 0.03, "C4": 0.01, "C5": -0.33, "C6": 1.84, "C7": 0.03, "C8": 1.65, "H1": 0.1, "H2": 0.1, "H3": 0.1, "H4": 0.67, "H5": 0.12, "H6": 0.64, "O1": -1.4, "O2": -1.39, "O3": -1.19, "O4": -1.12, "O5": -1.23, "O6": -1.39}, "mean_basin_volumes_Å3": {"C": 9.1, "H": 4.5, "O": 17.3, "S": 4.9, "I": 31.4, "F": 14.7}}, "ground_state": {"method": "r²SCAN+rVV10", "program": "our DFT code", "energy_above_hull_meV_per_atom": 298, "magnetic_order": "none"}, "notes_on_the_results": {"notes": ["The basins leave out 4% of the cell, where the density is under 0.001 electrons per bohr³.", "The remaining notes are on the crystal's structure and ground state.", "Its volume ends 6% smaller than in the measured structure from which it began. The calculation leaves out thermal and zero-point expansion."]}, "run_times": {"this_property": ["Our DFT code, r²SCAN+rVV10 single point with Bader charges (50 atoms, 72 k-points): 66 s on 16 vCPUs (Intel Xeon)."]}}